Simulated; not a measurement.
{"formula": "Sr3BrCl5", "space_group": "C2/m", "property": "spin–orbit splittings at the band edges", "method": {"name": "r²SCAN with spin–orbit coupling", "program": "dft", "known_error": "In our tests on 11 semiconductors with no atom heavier than tellurium, r²SCAN's split-off energies were typically 5% under the measured ones (in Carrier and Wei, arXiv:cond-mat/0403409), while its gaps are usually too narrow, and its spin splittings have had only one test against measurement (Sakano et al., arXiv:1205.3005)."}, "notes": ["The bands, and so the gap, were made self-consistent with spin–orbit coupling, with no atom moved.", "The crystal has an inversion, which with time reversal keeps every level twofold, so no band's spins are split.", "The remaining notes are on the crystal's structure and ground state.", "The gap of a halide in r²SCAN+rVV10 is typically 25 to 35% too narrow, by our tests."], "values": {"r²SCAN_gap_without_the_coupling_eV": 5.68, "r²SCAN_gap_with_the_coupling_eV": 5.65, "valence_top_at": "Γ", "conduction_bottom_at": "Γ", "valence_spin_splitting_meV": 0, "valence_spin_splitting_coefficient_α_eV_Å": 0, "conduction_spin_splitting_meV": 0, "conduction_spin_splitting_coefficient_α_eV_Å": 0}, "structure": {"cell": {"a": 13.197, "b": 9.38, "c": 10.581, "beta": 111.96}, "sites": [["Sr", "2a", 0, 0, 0], ["Sr", "2c", 0, 0, 0.5], ["Sr", "4i", 0.3311, 0, 0.8304], ["Sr", "4i", 0.3467, 0, 0.3222], ["Br", "4i", 0.1133, 0, 0.3044], ["Cl", "4g", 0, 0.3075, 0], ["Cl", "4i", 0.2294, 0, 0.03], ["Cl", "4i", 0.4226, 0, 0.6197], ["Cl", "8j", 0.1601, 0.195, 0.6754]], "relaxed_in": "r²SCAN+rVV10", "starting_structure": "a calculated one from the Alexandria database"}, "ground_state": {"method": "r²SCAN+rVV10", "program": "dft", "energy_above_hull_meV_per_atom": 93, "magnetic_order": "none"}, "notes_on_the_results": {"notes": ["Without the coupling, neither edge is a threefold level that lies clear of the other bands, so no split-off energy is given."]}, "run_times": {"this_property": ["r²SCAN single point (18 atoms, 18 k-points): 17 s on 4 vCPUs (Intel Xeon).", "r²SCAN single point (18 atoms, 75 k-points): 8 s on 16 vCPUs (Intel Xeon).", "r²SCAN single point with band energies (18 atoms, 18 k-points, bands at 51 k-points): 16 s on 16 vCPUs (Intel Xeon).", "r²SCAN single point with band energies (18 atoms, 18 k-points, bands at 5 k-points): 19 s on 4 vCPUs (Intel Xeon).", "r²SCAN+SOC single point with band energies (18 atoms, 18 k-points, with a search for the band edges over many further k-points): 30 s on 16 vCPUs (Intel Xeon).", "Together these used 17 vCPU-minutes."]}}